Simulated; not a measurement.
{"formula": "Ir4CuB3", "space_group": "Pmmm", "property": "Mössbauer parameters", "of": {"nucleus": "193Ir"}, "method": {"name": "r²SCAN", "program": "dft", "known_error": "These runs use's own PAW data, which differ from the ground state's."}, "notes": ["Spin–orbit coupling is left out, which can move the gradients at and beside Ir. In our tests it moved some heavy elements' by next to nothing, and Bi's in Bi₂Se₃ by over half.", "Where the asymmetry is near 1, the signs and Vzz's axis say little."], "caution": "Some of these results are doubtful; see the notes after them.", "values": {"sites": {"Ir1": {"isomer_shift_mm_per_s": -0.29, "quadrupole_splitting_mm_per_s": -0.67, "Vzz_1e21_V_per_m2": -3.87, "asymmetry": 0.87, "Vzz_axis": "along a"}, "Ir2": {"isomer_shift_mm_per_s": -0.46, "quadrupole_splitting_mm_per_s": -2.19, "Vzz_1e21_V_per_m2": -13.2, "asymmetry": 0.69, "Vzz_axis": "along a"}, "Ir3": {"isomer_shift_mm_per_s": -0.59, "quadrupole_splitting_mm_per_s": 0.37, "Vzz_1e21_V_per_m2": 2.32, "asymmetry": 0.4, "Vzz_axis": "along a"}, "Ir4": {"isomer_shift_mm_per_s": -0.43, "quadrupole_splitting_mm_per_s": 2.07, "Vzz_1e21_V_per_m2": 12.5, "asymmetry": 0.66, "Vzz_axis": "along c"}}, "mean_isomer_shift_mm_per_s": -0.44}, "structure": {"cell": {"a": 2.793, "b": 2.825, "c": 22.863}, "sites": [["Ir", "2q", 0, 0, 0.3083], ["Ir", "2r", 0, 0.5, 0.4196], ["Ir", "2s", 0.5, 0, 0.1956], ["Ir", "2t", 0.5, 0.5, 0.0818], ["Cu", "1a", 0, 0, 0], ["Cu", "1d", 0.5, 0, 0.5], ["B", "2q", 0, 0, 0.119], ["B", "2r", 0, 0.5, 0.2398], ["B", "2s", 0.5, 0, 0.3797]], "relaxed_in": "r²SCAN", "starting_structure": "a calculated one, made by putting other elements into a structure from the Materials Project or the Crystallography Open Database and relaxing it with the learned potential PET-OMat"}, "ground_state": {"method": "r²SCAN", "program": "dft", "energy_above_hull_meV_per_atom": 8, "magnetic_order": "none"}, "notes_on_the_results": {"notes": ["The parameters are for atoms at rest. Velocities are for the γ ray of 73 keV. The splitting has the sign of eQVzz, for the ground level's tabulated quadrupole moment Q of +751 mb (Stone, IAEA, INDC(NDS)-0833, 2021). A site's number counts its element's sites in the structure's order.", "At Ir1, a coarser mesh of k-points changes the quadrupole splitting by 0.06 mm/s.", "At Ir3, a coarser mesh of k-points changes the quadrupole splitting by 0.03 mm/s.", "By Löwdin's projections in the DFT code, Ir1's d orbitals hold 7.84 electrons, and dxy + dx²−y² − (dxz + dyz)/2 − dz² is −0.10, with z along the axis of Vzz; Ir2's d orbitals hold 7.94 electrons, and dxy + dx²−y² − (dxz + dyz)/2 − dz² is +0.13, with z along the axis of Vzz; Ir4's d orbitals hold 7.92 electrons, and dxy + dx²−y² − (dxz + dyz)/2 − dz² is −0.30, with z along the axis of Vzz. These counts move charge from anions to cations, so they compare only between sites with like neighbours, and to about 0.03 electron. A positive imbalance makes Vzz more positive, but uneven p orbitals, which aren't counted, often outweigh it.", "The isomer shift is against Ir metal, from the density at the nucleus by a straight line that is fitted to the measured shifts of 7 sites. So few sites make the known error itself unsure, and five of them are complex ions, which we calculated in salts of our own choice."]}, "run_times": {"this_property": ["r²SCAN single point with electric field gradients (16 atoms, 1,020 k-points): 3.0 min on 4 vCPUs (Intel Xeon).", "r²SCAN single point with electric field gradients on a coarser k-mesh as a check (16 atoms, 540 k-points): 83 s on 4 vCPUs (Intel Xeon).", "r²SCAN single point (16 atoms, 540 k-points): 25 s on 16 vCPUs (AMD EPYC).", "Together these used 24 vCPU-minutes."]}}